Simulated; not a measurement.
{"property": "core-level binding energies and their shifts (XPS)", "surface": "bare 4H-SiC(11-20)", "species": "H2O (water), after a reaction on the surface. It is split into OH (bonded to the surface's Si) and H (bonded to the surface's C). Within the adsorbate 1 O–H bond opened.", "structure_from": "r²SCAN+rVV10 in our DFT code relaxed it, after a search with a learned potential. That search was for the whole adsorbate and met this product on the way, so other products may lie lower, and the barrier to it wasn't calculated. In that functional it lies at -3.48 eV from the clean slab and the free adsorbate.", "series": ["Core levels of the products of the adsorption of the hydrides of C, N, O and F on bare 4H-SiC(11-20), changing the element", "Core levels of the products of the adsorption of water and the alcohols, ROH, on bare 4H-SiC(11-20), changing the group R", "Core levels of the products of the adsorption of OHx on bare 4H-SiC(11-20), changing the number of H", "Core levels of the products of the adsorption of oxidants on bare 4H-SiC(11-20), changing the oxidant", "Core levels of the products of the adsorption of H2O on the bare nonpolar faces of hexagonal semiconductors, changing the compound"], "slab": "The slab was cut from the bulk crystal, with 7 atomic layers and a bare, relaxed back. The lowest 3 are held. The best arrangements from annealing with the learned potential PET-MAD-S were at most 0.01 eV lower in DFT. Here its cell has 56 Si, 56 C, O and 2 H in all, on 1.07 nm², which makes 0.93 of the added species per nm².", "definition": "A binding energy is the energy that takes one electron out of that atom's core shell, with the other electrons relaxed and the nuclei held, as in the main line of an X-ray photoelectron spectrum (XPS). It counts from the clean face's vacuum level, with the substrate's own lines held where they are on the clean face, as spectra are aligned in practice. A measured spectrum counts from the sample's Fermi level, and so lies several eV lower, so it's the distances between the lines here, the substrate's included, that compare with one. A shift is this line less the other, so that a positive one is a higher binding energy. Its initial-state part is the change in the depth of the shell's Kohn–Sham level without a hole, and its final-state part is the rest, which is negative where the hole is better screened. Satellites, multiplets and vibrations are left out.", "method": "Plane-wave PAW DFT in VASP 6.6.1, in r²SCAN, HSE06 and PBEsol, all on that one structure, with a cutoff of 450 eV, real-space projectors, Gaussian smearing of 0.05 eV, a shifted 2×2 mesh, and the Coulomb kernel cut off across the vacuum. The PAW files are Si_GW, C, O and H. Each energy is the difference of two self-consistent total energies, with and without the hole (ΔSCF). The hole is spherical and has no spin, and the rest of the core is frozen. The runs have no spin. The electron leaves the slab. Our own classical correction turns the thin slab, with a hole in every cell, into a thick solid with one hole. It treats the hole as a charge in a layered dielectric (after Komsa and Pasquarello, Phys. Rev. Lett. 110, 095505, 2013), whose permittivity is the slab's own answer to a field in r²SCAN. With a hole the bands' fillings are held, with few or no empty bands, so VASP's warnings of too few bands and of their order are expected. The energy is minimised until a step gains under 3 meV, or for at most 16 steps (twice, if those still gain over 30), in PBEsol from the ground state's orbitals, and then in each other functional from the last one's. That aims at the state which grows out of the ground state, though where the hole pulls an empty level down, electrons can drift into it. HSE06 took one point of that mesh, plus r²SCAN's change from there to the whole mesh. Charges are Bader's, from critic2, and count the hole's own. They're only a rough guide to a shift, since a hole makes its atom's basin swell, and the border between two atoms of one element moves easily. So a species' gain of Bader electrons overstates what the hole draws from the slab, most of all where its atom is bonded to the surface. A bond here is a distance within about 0.4 Å of the sum of two covalent radii.", "scale": "The calculation gives only differences, so each functional is made to match one measured line of each element, which no shift depends on: O 1s at 539.9 eV in H2O gas (as given by Ozaki et al., 2016); Si 2p3/2 at 107.1 eV in SiH4 gas (our estimate from the 107.3 eV that Ozaki et al., 2016 give for Si 2p, which we take for the doublet's centre); C 1s at 290.84 eV in CH4 gas (as given by Wang and Chong, 2025).", "known_errors": "Our lab check was on bare and ended faces of Si, Ge, diamond and SiC, small organic molecules on Si and Ge, and bare III–V faces. r²SCAN missed 31 measured shifts between two lines of one element in one sample by 0.12 eV on average, or 25% of their mean size (HSE06 by 0.12 eV and PBEsol by 0.14 eV), and by 0.6 at most, and had the right sign in 24 of the 25 of 0.2 eV or more. It missed 6 distances between lines of unlike elements by 0.17 eV on average, or 0.06% (HSE06 by 0.16 eV and PBEsol by 0.24 eV), and by 0.3 at most. In a change of those from one species or surface to another it missed by 0.23 eV, or 25% of the changes' mean size. That met our own marks. On the molecules by which we chose the PAW files, r²SCAN's shifts differed on average from those of all-electron PySCF, whose whole core relaxes, by 0.03 eV for O (2%; 8 molecules; 0.05 eV in the final-state part alone), 0.18 eV for Si (7%; 6 molecules; 0.11 eV in the final-state part alone) and 0.05 eV for C (1%; 10 molecules; 0.03 eV in the final-state part alone). In tests on a few insulators and semiconductors, a line moved by 0.03 eV on average and 0.16 at most with the holes twice as far apart, at the same coverage (21 holes, in PBEsol); by 0.03 eV on average and 0.10 at most with a thicker slab (9 holes, in PBEsol); by 0.01 eV on average and 0.08 at most with a finer k-mesh (15 holes, in PBEsol); by 0.03 eV on average and 0.13 at most with a cutoff of 600 eV and exact projectors (9 holes, in r²SCAN). Between our thin slabs of one compound, the distance of the substrate's own lines from each other varies by up to about 0.4 eV (0.7 in SrTiO₃). No shift of a surface species from a free molecule was checked against measurements, and such a one also has the error of the face's vacuum level. The lines are for this coverage, and include the field of the species in the other cells. In three PBEsol tests outside metals, a quarter of the coverage moved a line by 0.14 to 0.37 eV, or 14 to 27% of the species' change to the vacuum level. A line also depends on its structure: bonds 0.02 Å shorter moved one molecule's Hf 4f by 0.22 eV.", "substrate": {"about": "Its own lines are of a hole on one atom near the clean slab's middle, which is only 5 Å under its outermost atoms, moved by their initial-state shifts to the mean of that element's atoms there.", "binding_energy_eV": {"Si 2p3/2": {"r²SCAN": 105.53, "HSE06": 105.56, "PBEsol": 105.57}, "C 1s": {"r²SCAN": 287.81, "HSE06": 287.9, "PBEsol": 288.1}}, "standard_deviation_of_those_atoms'_levels_in_r²SCAN_eV": {"Si": 0.1, "C": 0.08}, "electronic_permittivity_in_the_slab's_middle_in_r²SCAN": 7.5, "change_of_the_vacuum_level_from_the_clean_face's_in_r²SCAN_eV": 0.03}, "lines": [{"line": "O 1s", "atom": "O1", "which_is": "O in OH, bonded to H, and to Si of the surface", "atoms_like_it_with_itself": 1, "bond_lengths_ang": {"H": [0.97], "surface Si": [1.65]}, "height_over_the_clean_face's_outermost_heavy_atom_ang": 1.3, "binding_energy_eV": {"r²SCAN": 536.54, "HSE06": 536.47, "PBEsol": 536.58}, "shifts": [{"from": "free H2O's O bonded to 2 H", "eV": {"r²SCAN": -3.36, "HSE06": -3.43, "PBEsol": -3.32}, "initial-state_part_in_r²SCAN_eV": -0.08, "final-state_part_in_r²SCAN_eV": -3.28}], "in_r²SCAN": {"bader_charge_without_and_with_the_hole_e": [-1.5, -0.94], "species'_gain_of_bader_electrons_with_the_hole": 0.26, "correction_for_the_hole's_images_already_included_eV": 2.98}}, {"line": "Si 2p3/2", "atom": "Si2", "which_is": "surface Si bonded to 3 C, and to O of the species", "atoms_like_it_with_itself": 1, "bond_lengths_ang": {"C": [1.82, 1.83, 1.95], "species O": [1.65]}, "height_over_the_clean_face's_outermost_heavy_atom_ang": 0.1, "binding_energy_eV": {"r²SCAN": 105.34, "HSE06": 105.35, "PBEsol": 105.36}, "shifts": [{"from": "the substrate's own line", "eV": {"r²SCAN": -0.19, "HSE06": -0.21, "PBEsol": -0.21}, "initial-state_part_in_r²SCAN_eV": -0.58, "final-state_part_in_r²SCAN_eV": 0.39}], "in_r²SCAN": {"bader_charge_without_and_with_the_hole_e": [2.91, 2.26], "correction_for_the_hole's_images_already_included_eV": 2.78}}, {"line": "C 1s", "atom": "C3", "which_is": "surface C bonded to H and 3 Si", "atoms_like_it_with_itself": 1, "bond_lengths_ang": {"H": [1.09], "Si": [1.82, 1.84, 1.98]}, "height_over_the_clean_face's_outermost_heavy_atom_ang": 0.0, "binding_energy_eV": {"r²SCAN": 288.77, "HSE06": 288.85, "PBEsol": 288.94}, "shifts": [{"from": "the substrate's own line", "eV": {"r²SCAN": 0.96, "HSE06": 0.96, "PBEsol": 0.84}, "initial-state_part_in_r²SCAN_eV": 0.7, "final-state_part_in_r²SCAN_eV": 0.26}], "in_r²SCAN": {"bader_charge_without_and_with_the_hole_e": [-2.16, -2.07], "correction_for_the_hole's_images_already_included_eV": 2.76}}], "agreement_of_the_functionals": {"shifts_whose_sign_they_agree_on": 3, "shifts_whose_sign_they_disagree_on": 0, "their_mean_span": "0.09 eV, or 6% of the shifts' mean size"}, "clean_face's_top_atoms'_binding_energies_in_r²SCAN_eV": ["C bonded to 3 Si, 0.0 Å deep: 287.25", "Si bonded to 3 C, 0.3 Å deep: 105.29", "Si bonded to 4 C, 1.5 Å deep: 105.42", "C bonded to 4 Si, 1.5 Å deep: 287.97"], "structure": {"about": "In Å, with z along the outward normal. The atoms with lines are numbered, and the rest of the species and the slab's nearest atoms follow.", "cell_ang": [[10.652, 0.0, 0.0], [0.0, 10.068, 0.0], [0.0, 0.0, 21.0]], "atoms": ["O1 0.00 0.00 0.00", "Si2 0.80 -0.63 -1.30", "C3 0.82 2.65 -1.33", "H -0.97 -0.07 -0.06", "H 0.28 2.25 -0.47", "Si 0.60 4.44 -1.59", "C 0.77 -2.45 -1.36", "C 2.48 0.09 -1.45", "Si 2.44 1.81 -1.58", "C -0.11 0.05 -2.89", "Si -0.12 1.91 -2.91", "C -2.81 0.11 -1.43", "Si -1.87 -0.56 -2.89", "Si 1.63 -3.07 -2.85", "C 1.66 5.09 -2.92", "Si -0.80 -3.19 -1.61", "Si 3.42 -0.57 -2.86", "C 3.44 2.59 -2.91", "C -1.00 5.14 -1.41", "C 0.77 2.57 -4.44", "C -1.87 2.59 -2.90", "Si 0.77 -0.58 -4.43", "Si -2.99 1.84 -1.64", "Si 3.42 4.47 -2.88", "C 3.40 -2.45 -2.91"]}, "run_times": ["the ground state of a slab in VASP, in PBEsol and then r²SCAN, with its answer to a field (115 atoms): 549 s on 16 vCPUs (AMD EPYC).", "the ground state of a slab in VASP, in PBEsol and then r²SCAN and then HSE06 (115 atoms): 843 s on 16 vCPUs (Intel Xeon).", "a core hole of a slab in VASP, in PBEsol and then r²SCAN, 3 runs (115 atoms): 244 to 340 s each on 16 vCPUs (AMD EPYC, Intel Xeon).", "a core hole of a slab in VASP, in PBEsol and then r²SCAN and then HSE06, 3 runs (115 atoms): 539 to 810 s each on 16 vCPUs (AMD EPYC, Intel Xeon)."]}